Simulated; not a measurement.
{"formula": "Zr2RuZn", "space_group": "P4/mmm", "property": "electric field gradients and quadrupole couplings", "method": {"name": "r²SCAN", "program": "dft", "known_error": "In our tests on 74 crystals, 83 quadrupole couplings of various elements lay typically 10% from the measured ones, and within 25% four times in five, though small ones can be far off."}, "notes": ["The gradients are for atoms at rest. Vzz is the tensor's principal value of largest size. A coupling is the size of eQVzz/h, for the isotope's tabulated quadrupole moment Q (Stone, IAEA, INDC(NDS)-0833, 2021)."], "caution": "Some of these results are doubtful; see the notes after them.", "values": {"sites": {"Zr": {"Vzz_1e21_V_per_m2": -0.95, "asymmetry": 0.0, "isotope": "91Zr", "quadrupole_coupling_size_MHz": 4.04, "highest_NQR_line_MHz": 1.21}, "Ru": {"Vzz_1e21_V_per_m2": -1.57, "asymmetry": 0.0, "isotope": "101Ru", "quadrupole_coupling_size_MHz": 17.5, "highest_NQR_line_MHz": 5.24}, "Zn": {"Vzz_1e21_V_per_m2": 2.25, "asymmetry": 0.0, "Vzz_axis": "along c", "isotope": "67Zn", "quadrupole_coupling_size_MHz": 6.64, "highest_NQR_line_MHz": 1.99}}}, "structure": {"cell": {"a": 3.274, "c": 6.665}, "sites": [["Zr", "2g", 0, 0, 0.2432], ["Ru", "1c", 0.5, 0.5, 0], ["Zn", "1d", 0.5, 0.5, 0.5]], "relaxed_in": "r²SCAN", "starting_structure": "a calculated one from the Alexandria database"}, "ground_state": {"method": "r²SCAN", "program": "dft", "energy_above_hull_meV_per_atom": 35, "magnetic_order": "none"}, "notes_on_the_results": {"notes": ["At Zr and Ru, a coarser mesh of k-points may change the gradient by up to a quarter, or by 0.04 × 10²¹ V/m² where it is small."]}, "run_times": {"this_property": ["r²SCAN single point with electric field gradients (4 atoms, 13,824 k-points): 13 s on 16 vCPUs (AMD EPYC).", "r²SCAN single point with electric field gradients (4 atoms, 5,408 k-points): 22 s on 4 vCPUs (AMD EPYC).", "Together these used 4.9 vCPU-minutes."]}}